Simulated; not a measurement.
{"formula": "La2Ag2Ga", "space_group": "C2/m", "property": "Bader charges", "method": {"name": "r²SCAN, with Bader's analysis of the density", "program": "our DFT code", "known_error": "In our tests on over 100 crystals, our DFT code's and VASP's mean charges of an element differed by 0.01 e in the median, and by about 0.3 e at most, in perchlorates, where our DFT code's match a calculation with all the electrons."}, "notes": ["Sites are numbered by element in the order of the structure's list, and are given only where an element's atoms differ by 0.05 e or more.", "A Bader charge is not an oxidation state: in a salt it's usually smaller, and in an alloy it also counts how the atoms share the space.", "Our own script averages the atoms' charges, and gives any maximum of the density on a bond between two like atoms of a non-metal or metalloid to those atoms.", "Electrons between the atoms, as in an electride, count as an atom's unless the density has a maximum there."], "structure": {"cell": {"a": 11.11, "b": 4.584, "c": 11.407, "beta": 116.22}, "sites": [["La", "4i", 0.0321, 0, 0.3505], ["La", "4i", 0.1996, 0, 0.1147], ["Ag", "4i", 0.3559, 0, 0.4337], ["Ag", "4i", 0.4904, 0, 0.1189], ["Ga", "4i", 0.2694, 0, 0.6626]], "relaxed_in": "r²SCAN", "starting_structure": "a calculated one from the Alexandria database"}, "values": {"mean_charges_e": {"La": 1.35, "Ag": -1.02, "Ga": -0.67}, "charges_of_unlike_sites_e": {"La1": 1.41, "La2": 1.29, "Ag1": -0.84, "Ag2": -1.2}, "mean_basin_volumes_Å3": {"La": 25.8, "Ag": 27.7, "Ga": 23.3}}, "ground_state": {"method": "r²SCAN", "program": "our DFT code", "energy_above_hull_meV_per_atom": 64, "magnetic_order": "none"}, "run_times": {"this_property": ["Our DFT code, r²SCAN single point with Bader charges (10 atoms, 450 k-points): 25 s on 16 vCPUs (Intel Xeon)."]}}